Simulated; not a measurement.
{"formula": "K2ReCl5F", "space_group": "I4mm", "property": "altermagnetism and spin splitting", "method": {"name": "r²SCAN+rVV10", "program": "dft", "known_error": "Its classing of a given order agreed with a second analysis for all 137 antiferromagnets in our tests, so it is as sure as the calculated order and structure."}, "notes": ["In the calculated order, spins are opposed in half of the Re–Re pairs at 6.75 Å and in all at 6.87 Å. The real crystal's pattern can be another.", "The values leave out spin–orbit coupling.", "The remaining notes are on the crystal's structure and ground state.", "Without a U, the gap in r²SCAN+rVV10 of a compound with moments on an open d shell can be several times too narrow.", "The magnetic orders were compared without spin–orbit coupling, which is strong on Re, and can change which is lowest.", "r²SCAN+rVV10 can choose the wrong magnetic order, or give one to a crystal that really has none."], "structure": {"cell": {"a": 6.869, "c": 9.364}, "sites": [["K", "4b", 0, 0.5, 0], ["Re", "2a", 0, 0, 0.2496], ["Cl", "2a", 0, 0, -0.0002], ["Cl", "8c", 0.2429, 0.2429, 0.251], ["F", "2a", 0, 0, 0.4581]], "relaxed_in": "r²SCAN+rVV10", "starting_structure": "a calculated one from the Alexandria database"}, "values": {"is_altermagnet": false, "largest_spin_moment_within_a_sphere_μB": 1.34}, "ground_state": {"method": "r²SCAN+rVV10", "program": "dft", "energy_above_hull_meV_per_atom": 25, "magnetic_order": "antiferromagnetic"}, "notes_on_the_results": {"notes": ["It isn't an altermagnet, since a translation takes one spin's atoms to the other's, which makes the two spins' bands the same at every k-point. None of the orders that were searched is one."]}}